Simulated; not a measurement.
{"material": "amorphous SiO₂/largely crystalline HfO₂ with an oxide layer of 75% Ca and 25% Sn", "family": "dipole layers between amorphous silica and largely crystalline hafnia", "design": {"dopant": "Sn", "codopant": "Ca", "share": 75}, "added_cations_1e14_per_cm2": {"Ca": 5.44, "Sn": 1.81}, "method": "Learned potentials made this structure. NEP89 quenched the two films, and PET-MAD relaxed them, and then, with every mass set to 25 u, melted the middle of the stack at 5000 K, held it at 3200 K for 4.5 ps, cooled it to 1400 K in 9 ps and then to 100 K, and relaxed it. r²SCAN at 500 eV (PAW, Γ point, dipole correction) then relaxed it for up to 12 steps, towards 0.12 eV/Å. Atoms tagged 0 stayed where the potentials put them, and those tagged 2 moved as one body. The undoped stacks' and crystalline oxides' values were calculated beforehand in the DFT code, with the same PAW files. A threshold shift is the vacuum step of a blank, which is the same stack with a layer of HfO₂, less this stack's.", "check_against_measurements": "This method missed its check: for six elements, differences between mean shifts were 0.32 V off, where 0.25 was allowed and predicting no change gives 0.44. That supports a large change's direction, and not its size. The other quantities are unchecked. No measured shift was compared for Ca. No measured shift was compared for Sn.", "limits": "There is no silicon channel, gate metal or fixed charge, and the layer was put at the interface by hand. The potentials have no explicit long-range electrostatics. PET-MAD's energies favour large dipoles more than r²SCAN's do, so it probably exaggerates differences between layers. The slab's free faces can set its gap. The melt's height is fixed by an assumed volume for each oxide, which the added thickness mostly repeats.", "note": "This is one small glass. Its step scatters from glass to glass by 0.6 to 1.2 V, depending on the layer, so only the mean of many is a prediction. A state's shares are as the DFT code divides it among the atoms, and another division would give other shares.", "zero_of_the_shifts": "The blank only adds HfO₂ to HfO₂, which should shift nothing, yet its vacuum step lies 0.26 ± 0.05 V from that of the stack with no layer, for an unknown cause. So the zero of these shifts is unsure by about that much, and those from the blank were mostly more negative than the measured ones.", "threshold_shift_of_all_cells_V": {"mean": -0.666, "standard_error": 0.08, "cells": 123, "mean_from_the_stack_with_no_layer": -0.394}, "r2SCAN": {"vacuum_step_hafnia_less_silica_eV": -0.38, "slab_gap_eV": 3.634, "highest_filled_state_shares": {"O": 0.96, "Si": 0.0, "Hf": 0.03, "Ca": 0.0, "Sn": 0.01}, "lowest_empty_state_shares": {"O": 0.61, "Si": 0.07, "Hf": 0.03, "Ca": 0.07, "Sn": 0.23}, "threshold_shift_V": -0.886, "largest_force_left_eV_per_angstrom": 0.065, "dopants": {"Ca": {"effective_coordination_number": 4.97, "oxygen_bond_angstrom": 2.348, "share_of_its_oxygens_on_Si": 0.46, "share_of_its_oxygens_on_Hf": 0.69}, "Sn": {"effective_coordination_number": 4.69, "oxygen_bond_angstrom": 2.025, "share_of_its_oxygens_on_Si": 0.44, "share_of_its_oxygens_on_Hf": 0.44}}, "Si_O_Si_bridges": 43, "oxygens_on_one_Si": 10, "O_O_bonds": 0}, "structure_from_the_learned_potentials": {"cell_angstrom": [10.5, 10.5, 29.0], "elements": "O O Si O O O O O O Si Si O Si Si Si O O O Si O O O Si O O O Si Si O O Si O O O Si O Si O O Si O O O O O Si O Si O Si Si O O Si Si Si O O O O O Si O O O O Si Si O O O O Hf O O Hf Hf O O Hf O O O Hf O O O O O O O O O Hf O O O Hf Hf O O Hf O Hf O O Hf O Hf O Hf O O O Hf O Hf Hf O O O O O Hf Hf O Hf Hf Hf Hf O O O O O O Hf O O O O Hf O O O O Ca O O O O O Sn Ca Ca Ca O Ca Sn O Ca O", "tags": "011110111000001011111011111000010110111000100010011000110110111011010101211221211111222112112222112221111222212121111222221121121111112211222222111111111111111111", "positions_angstrom": [[4.499, 5.243, 8.19], [1.954, 2.637, 9.87], [7.222, 4.306, 11.414], [9.125, 9.108, 12.573], [4.427, 0.544, 11.785], [5.368, 9.921, 8.019], [6.512, 4.243, 12.855], [8.84, 0.384, 10.569], [10.413, 6.5, 10.101], [0.792, 3.009, 8.84], [7.914, 2.068, 6.566], [8.447, 5.785, 8.699], [2.76, 0.124, 5.825], [0.438, 2.083, 6.055], [8.795, 6.544, 10.058], [2.792, 8.955, 5.412], [2.472, 2.574, 12.402], [8.39, 8.14, 10.196], [0.701, 6.177, 11.464], [8.133, 5.661, 11.245], [10.19, 6.673, 12.63], [0.823, 3.657, 5.671], [3.663, 6.969, 11.902], [6.124, 1.194, 10.006], [6.762, 9.701, 11.589], [0.003, 1.759, 11.913], [1.368, 1.382, 12.686], [3.788, 9.513, 8.213], [1.086, 4.467, 8.121], [6.609, 2.054, 5.561], [2.963, 7.455, 6.243], [4.59, 6.6, 10.605], [4.731, 3.863, 5.935], [6.576, 1.373, 12.872], [4.747, 5.153, 9.823], [4.02, 1.155, 5.407], [2.327, 3.571, 11.137], [2.057, 7.05, 11.502], [3.844, 8.599, 12.21], [8.201, 5.135, 7.242], [9.337, 1.757, 5.812], [6.716, 5.608, 6.673], [9.886, 2.792, 9.59], [8.079, 3.522, 7.27], [2.84, 0.066, 7.445], [6.01, 0.874, 8.435], [6.162, 4.452, 10.158], [5.057, 2.26, 6.093], [9.622, 5.495, 6.472], [9.303, 1.958, 10.846], [6.012, 0.7, 11.541], [3.342, 8.028, 7.72], [1.396, 0.926, 5.365], [5.08, 5.308, 6.66], [3.35, 9.926, 11.389], [9.309, 7.733, 13.525], [7.493, 1.018, 7.756], [1.962, 10.436, 12.123], [3.657, 4.303, 10.668], [1.676, 6.366, 6.26], [1.133, 4.616, 11.495], [6.162, 0.572, 16.516], [8.064, 2.917, 11.219], [4.261, 6.503, 5.862], [3.366, 9.648, 9.803], [7.84, 7.499, 14.124], [0.707, 5.04, 6.609], [8.346, 9.447, 11.166], [0.707, 1.94, 7.637], [2.515, 9.399, 15.71], [5.08, 1.998, 7.706], [7.142, 1.114, 15.347], [9.127, 4.683, 22.096], [5.698, 10.071, 19.934], [7.064, 10.484, 17.806], [3.875, 2.096, 23.201], [7.375, 2.097, 23.203], [7.185, 5.024, 17.952], [5.624, 6.045, 23.576], [2.302, 8.386, 17.388], [2.136, 10.28, 20.118], [7.257, 7.662, 17.698], [9.053, 5.224, 16.222], [0.227, 6.289, 16.001], [0.371, 8.819, 21.82], [9.128, 3.24, 23.625], [3.875, 8.818, 21.817], [9.646, 2.544, 16.604], [0.469, 5.131, 17.871], [3.879, 6.097, 21.618], [8.971, 3.141, 13.893], [10.348, 7.926, 14.765], [7.369, 8.817, 21.818], [9.12, 9.931, 22.103], [7.373, 6.098, 21.618], [9.12, 0.797, 23.576], [2.171, 4.87, 19.96], [0.332, 6.487, 19.476], [5.623, 9.935, 22.106], [7.38, 3.568, 21.81], [2.124, 3.238, 23.619], [0.55, 0.857, 19.399], [5.407, 2.139, 19.576], [5.72, 3.56, 18.075], [5.081, 1.666, 17.02], [0.375, 6.099, 21.616], [5.628, 4.685, 22.094], [5.624, 0.8, 23.582], [0.372, 7.342, 23.206], [9.109, 0.11, 19.793], [3.874, 7.343, 23.206], [0.306, 7.625, 17.598], [9.119, 8.486, 23.63], [5.594, 4.845, 19.91], [9.112, 3.931, 17.918], [2.192, 7.359, 19.362], [7.414, 6.388, 19.47], [0.373, 2.095, 23.2], [2.123, 6.043, 23.572], [3.877, 3.567, 21.808], [2.123, 0.796, 23.573], [0.371, 0.848, 21.616], [0.157, 2.785, 18.988], [7.218, 1.037, 19.563], [7.37, 7.342, 23.207], [2.215, 6.767, 16.0], [1.92, 3.7, 18.25], [2.123, 9.93, 22.101], [5.57, 8.7, 18.156], [3.925, 6.142, 19.411], [5.615, 7.405, 19.745], [9.114, 4.983, 19.857], [2.525, 1.855, 18.684], [9.123, 7.542, 19.65], [3.881, 0.848, 21.619], [2.123, 8.486, 23.629], [3.904, 0.7, 19.529], [7.63, 2.616, 18.465], [7.371, 0.848, 21.619], [0.375, 3.568, 21.806], [5.62, 8.489, 23.635], [2.127, 4.682, 22.094], [9.124, 6.045, 23.574], [5.626, 3.242, 23.621], [3.774, 9.827, 18.088], [3.744, 6.277, 13.329], [9.151, 9.11, 17.936], [1.095, 1.43, 14.276], [6.067, 3.933, 15.734], [4.187, 7.312, 17.655], [1.957, 3.197, 16.276], [3.873, 4.536, 17.926], [7.07, 2.89, 14.29], [7.058, 6.087, 15.873], [2.165, 8.129, 14.088], [2.453, 0.942, 16.405], [5.639, 9.609, 16.006], [6.817, 9.626, 14.048], [0.108, 3.11, 15.022], [0.762, 10.264, 17.786], [3.214, 4.906, 15.143], [0.898, 4.902, 14.629]]}, "structure_after_r2SCAN": {"cell_angstrom": [10.5, 10.5, 29.0], "elements": "O O Si O O O O O O Si Si O Si Si Si O O O Si O O O Si O O O Si Si O O Si O O O Si O Si O O Si O O O O O Si O Si O Si Si O O Si Si Si O O O O O Si O O O O Si Si O O O O Hf O O Hf Hf O O Hf O O O Hf O O O O O O O O O Hf O O O Hf Hf O O Hf O Hf O O Hf O Hf O Hf O O O Hf O Hf Hf O O O O O Hf Hf O Hf Hf Hf Hf O O O O O O Hf O O O O Hf O O O O Ca O O O O O Sn Ca Ca Ca O Ca Sn O Ca O", "tags": "011110111000001011111011111000010110111000100010011000110110111011010101211221211111222112112222112221111222212121111222221121121111112211222222111111111111111111", "positions_angstrom": [[4.499, 5.243, 8.19], [2.005, 2.628, 9.805], [7.306, 4.284, 11.391], [9.278, 9.101, 12.517], [4.536, 0.492, 11.83], [5.368, 9.921, 8.019], [6.633, 4.214, 12.847], [8.922, 0.366, 10.518], [10.486, 6.461, 10.05], [0.792, 3.009, 8.84], [7.914, 2.068, 6.566], [8.447, 5.785, 8.699], [2.76, 0.124, 5.825], [0.438, 2.083, 6.055], [8.869, 6.525, 10.046], [2.792, 8.955, 5.412], [2.574, 2.522, 12.315], [8.482, 8.122, 10.166], [0.816, 6.145, 11.394], [8.214, 5.639, 11.233], [10.336, 6.652, 12.573], [0.823, 3.657, 5.671], [3.779, 6.933, 11.818], [6.148, 1.172, 10.005], [6.879, 9.682, 11.569], [0.097, 1.699, 11.87], [1.469, 1.346, 12.644], [3.788, 9.513, 8.213], [1.086, 4.467, 8.121], [6.609, 2.054, 5.561], [2.963, 7.455, 6.243], [4.731, 6.586, 10.539], [4.731, 3.863, 5.935], [6.716, 1.363, 12.847], [4.833, 5.124, 9.8], [4.02, 1.155, 5.407], [2.405, 3.54, 11.078], [2.189, 6.988, 11.368], [3.942, 8.555, 12.142], [8.201, 5.135, 7.242], [9.337, 1.757, 5.812], [6.716, 5.608, 6.673], [9.908, 2.803, 9.598], [8.079, 3.522, 7.27], [2.84, 0.066, 7.445], [6.01, 0.874, 8.435], [6.242, 4.41, 10.131], [5.057, 2.26, 6.093], [9.622, 5.495, 6.472], [9.37, 1.929, 10.845], [6.111, 0.675, 11.547], [3.342, 8.028, 7.72], [1.396, 0.926, 5.365], [5.08, 5.308, 6.66], [3.448, 9.907, 11.384], [9.527, 7.738, 13.487], [7.493, 1.018, 7.756], [2.055, 10.393, 12.103], [3.734, 4.286, 10.634], [1.676, 6.366, 6.26], [1.207, 4.576, 11.437], [6.507, 0.574, 16.442], [8.129, 2.881, 11.216], [4.261, 6.503, 5.862], [3.401, 9.665, 9.796], [8.074, 7.498, 14.107], [0.707, 5.04, 6.609], [8.456, 9.428, 11.13], [0.707, 1.94, 7.637], [2.846, 9.409, 15.624], [5.08, 1.998, 7.706], [7.474, 1.114, 15.26], [9.516, 4.686, 22.0], [6.074, 10.066, 19.833], [7.424, 10.499, 17.713], [4.264, 2.099, 23.105], [7.764, 2.1, 23.107], [7.551, 5.036, 17.888], [6.013, 6.048, 23.48], [2.668, 8.389, 17.302], [2.52, 10.279, 20.019], [7.631, 7.681, 17.625], [9.393, 5.233, 16.145], [0.556, 6.299, 15.939], [0.76, 8.822, 21.724], [9.517, 3.244, 23.529], [4.264, 8.822, 21.721], [9.92, 2.542, 16.512], [0.84, 5.139, 17.767], [4.268, 6.1, 21.521], [9.223, 3.214, 13.817], [10.604, 7.944, 14.689], [7.758, 8.82, 21.722], [9.509, 9.934, 22.007], [7.762, 6.102, 21.521], [9.51, 0.8, 23.479], [2.546, 4.868, 19.861], [0.709, 6.485, 19.392], [6.012, 9.938, 22.01], [7.769, 3.571, 21.713], [2.513, 3.241, 23.523], [0.935, 0.862, 19.311], [5.782, 2.128, 19.484], [6.084, 3.562, 18.01], [5.426, 1.663, 16.943], [0.765, 6.102, 21.52], [6.017, 4.688, 21.998], [6.013, 0.803, 23.486], [0.761, 7.345, 23.11], [9.492, 0.119, 19.684], [4.263, 7.346, 23.11], [0.667, 7.637, 17.519], [9.508, 8.49, 23.534], [5.958, 4.837, 19.818], [9.467, 3.937, 17.842], [2.572, 7.357, 19.267], [7.794, 6.405, 19.393], [0.763, 2.098, 23.104], [2.512, 6.046, 23.476], [4.267, 3.57, 21.711], [2.512, 0.799, 23.477], [0.76, 0.851, 21.52], [0.53, 2.789, 18.876], [7.593, 1.039, 19.477], [7.759, 7.346, 23.111], [2.542, 6.783, 15.905], [2.287, 3.699, 18.157], [2.512, 9.933, 22.005], [5.932, 8.696, 18.079], [4.298, 6.135, 19.314], [5.98, 7.4, 19.658], [9.503, 4.995, 19.762], [2.901, 1.858, 18.587], [9.504, 7.55, 19.57], [4.27, 0.851, 21.522], [2.512, 8.489, 23.532], [4.277, 0.695, 19.436], [8.002, 2.631, 18.409], [7.76, 0.852, 21.523], [0.765, 3.571, 21.709], [6.01, 8.492, 23.539], [2.516, 4.685, 21.998], [9.513, 6.048, 23.478], [6.015, 3.246, 23.524], [4.138, 9.822, 17.992], [3.888, 6.235, 13.23], [9.522, 9.118, 17.845], [1.251, 1.413, 14.232], [6.4, 3.93, 15.704], [4.562, 7.304, 17.55], [2.268, 3.192, 16.182], [4.235, 4.541, 17.818], [7.342, 2.893, 14.241], [7.381, 6.092, 15.845], [2.413, 8.144, 14.034], [2.805, 0.944, 16.328], [5.98, 9.61, 15.937], [7.105, 9.633, 14.002], [0.375, 3.15, 14.951], [1.15, 10.26, 17.71], [3.533, 4.907, 15.1], [1.201, 4.917, 14.547]]}, "run_times": ["melt and quench of 2 cells with the learned potential PET-MAD, 64 runs (162 atoms): 1,901 to 6,134 s each on 4 vCPUs (AMD EPYC, Intel Xeon).", "r²SCAN relaxation, 128 runs (162 atoms): 123 to 1,045 s each on 16 vCPUs (AMD EPYC, Intel Xeon).", "HSE06 single point, 4 runs (162 atoms): 644 to 1,051 s each on 16 vCPUs (Intel Xeon)."]}